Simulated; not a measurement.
{"formula": "In2NpBr3F3", "space_group": "Imm2", "property": "band gap", "method": {"name": "HSE06, without phonons or spin–orbit coupling", "program": "dft", "known_error": "In our tests HSE06 left no gap in two magnets that are measured to have one of about 1 eV or more."}, "notes": ["The calculation keeps the crystal's symmetry, so it could miss a gap that needs orbitals or charges to order, or atoms to pair.", "The remaining notes are on the crystal's structure and ground state.", "The crystal's structure is within 0.1 Å of space group Amm2.", "A partly filled 5f shell has several states in r²SCAN, and a calculation can end in one that is up to 0.1 eV per atom above the lowest, with another gap and another ranking of the magnetic orders. In our tests, r²SCAN's volumes for metals with moments on uranium, plutonium or americium ran from 6% too small to 15% too large. An order of the 5f electrons can distort a crystal far more here than it really does: in our tests it strained a cubic one by 3.5%.", "The ground state's moments on neptunium are the spins alone, without the orbital moments that spin–orbit coupling brings. The real moments on neptunium, and their order, may be quite different, and in many such metals they vanish.", "Without a U, r²SCAN can turn an insulating oxide or halide with moments into a metal.", "r²SCAN can give a metal moments that are too large, or that the real one lacks, and can choose the wrong order."], "values": {"band_gap_eV": 0.0}, "structure": {"cell": {"a": 7.465, "b": 14.364, "c": 7.626}, "sites": [["In", "4d", 0, 0.1651, 0], ["In", "4d", 0, 0.3353, 0.4969], ["Np", "4c", 0.2491, 0, 0.5396], ["Br", "4c", 0.2486, 0, 0.9524], ["Br", "8e", 0.2499, 0.3081, 0.828], ["F", "2a", 0, 0, 0.351], ["F", "2b", 0, 0.5, 0.8511], ["F", "4d", 0, 0.0914, 0.6451], ["F", "4d", 0, 0.4083, 0.1472]], "relaxed_in": "r²SCAN", "starting_structure": "a calculated one from the Alexandria database"}, "ground_state": {"method": "r²SCAN", "program": "dft", "energy_above_hull_meV_per_atom": 214, "band_gap_eV": 0.0, "magnetic_order": "antiferromagnetic"}, "notes_on_the_results": {"notes": ["The remaining notes are on the crystal's structure and ground state.", "The crystal's relaxation began in space group P-62m with 9 atoms in the primitive cell, and didn't keep that symmetry.", "The ground state's Fermi level lies about 0.9 eV below a gap of about 0.6 eV, with 4 holes between them for every 36 atoms. Spin–orbit coupling, which is left out, splits the 5f bands of neptunium, and DFT can miss strong correlation in them, so the real states at the Fermi level may be quite different."]}, "run_times": {"this_property": ["HSE06 single point with band energies, 2 runs (36 atoms, 16 k-points, bands at 8 k-points, spin-polarised): 1.8 h each on 32 vCPUs.", "PBEsol+U single point, 3 runs (36 atoms, 3 k-points, spin-polarised): 45 s to 3.3 min each on 4 vCPUs, summing to 6.6 min.", "PBEsol+U search for the lowest filling of the orbitals (36 atoms, 3 k-points, spin-polarised, light settings): 12 min on 4 vCPUs (Intel Xeon).", "Together these used 117 vCPU-hours."]}}